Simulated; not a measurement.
{"subject": "a clean grain boundary", "material": "MgO (rock salt)", "boundary": "Σ17 (530)[001] symmetric tilt boundary", "method": "Plane-wave PAW DFT in our DFT code, at 0 K, without vibrations or spin–orbit coupling. The cell is a periodic bicrystal of 162 atoms, with two equivalent boundaries about 16 Å apart. r²SCAN relaxed its atoms (to 0.01 eV/Å, from a shaken start in place of the program's test for saddles) and its third vector, with the other two held at r²SCAN's bulk lattice. The boundary's energy is the bicrystal's excess over the perfect crystal, on the same k-points in the plane. The work of separation is the energy to part one boundary into two faces in the same repeat, so it has no plastic work and no larger reconstruction. The faces are as the cut leaves them, and may keep part of the boundary. They may also be rough, or rebuild within that repeat as they relax. r²SCAN relaxed the faces on a coarser mesh, and their energy is on the bicrystal's. The values in HSE06 and PBEsol are single points on r²SCAN's structures, scaled evenly to each method's own bulk volume. The bicrystal's mesh has 8 k-points (6 in HSE06), a Gaussian smearing of 0.01 eV is extrapolated to none, and the smooth cutoff's middle is 540 eV in r²SCAN, 510 eV in HSE06 and 510 eV in PBEsol. The search for lower electronic states was on for these energies.", "search": "Potentials only proposed the structures. 3,974 trials, many with annealing, varied the grains' slide and the boundary's number of atoms, in one coincidence cell alone, at the crystal's own composition. Most ran on the learned potential NEP89, and the learned potential PET-MAD ranked the best. The first two searches, which were independent, ended on the same energy. r²SCAN relaxed 4 candidates, and this is the lowest that ended soundly, or the simplest within 0.003 J/m² plus 0.7% of it. The cut is the weakest that the potential found in 626 trials, in the boundary's own repeat and a larger one. It tried flat and wavy cuts, and others from annealing which side each atom goes to, on a fitted count of broken bonds.", "lab_check": "Too few measurements could be compared to pass or fail our energies of oxides' boundaries. The mean error of r²SCAN was 0.83 J/m² for 2 loosely measured polycrystals, MgO and Al₂O₃ (45% of their size). Two or three ordered boundaries stood for each.", "our_tests": "These are of samples from all our crystals. Of 62 boundaries searched again, about three times as long and from other seeds, 4 fell by 3 to 5% in energy and no other by over 1%. In 30, grains 1.7 times as thick changed the energy by 1.3% on average (at most 6.5%), and the excess volume by 0.03 Å (10% of its mean). Relaxing 13 again, with no symmetry and the program's own tolerances and test for saddles, left 12 within 0.5%, while one grain of the other transformed. On six, VASP's r²SCAN was within 3% of our DFT code's in the work of separation, and in the energy within 4%, or 0.003 J/m² for a twin of 0.02.", "doubts": ["Its work of separation is an upper bound, as a larger repeat or a further search may find a weaker cut.", "Some of these results are doubtful; see the notes after them."], "geometry": {"relation": "The upper grain is the lower one turned by 180° about the boundary's normal.", "disorientation_deg": 28.1, "lower_grain's_directions": {"x": "[001]", "y": "[3-50]"}, "r²SCAN_lattice_constants_A": [4.204, 4.204, 4.204], "in_series": ["symmetric tilt about [001], at 61.9° (the tilt angle, which is 0° on (100))"]}, "boundary_energy_J_m2": {"r²SCAN": 1.91, "HSE06": 1.766, "PBEsol": 1.812}, "work_of_separation_J_m2": {"r²SCAN": 1.26, "HSE06": 1.13, "PBEsol": 1.15}, "agreement": "The methods agree on the sign of the boundary's energy, and span 8% of r²SCAN's value. The methods agree on the sign of the work of separation, and span 10% of r²SCAN's value.", "r²SCAN_plain_faces": {"about": "r²SCAN relaxed the perfect crystal's slab, 14 Å thick or more and in its smallest repeat, at the flat cut on this plane that the potential found weakest. Where the grains' planes differ, it's the mean of their two slabs. Those faces may be polar, and then lie far above the reconstructed ones that a real crystal would have. The work to those faces is the work of that cleaving less the boundary's energy.", "work_of_cleaving_the_perfect_crystal_J_m2": 3.98, "work_of_separation_to_those_faces_J_m2": 2.07}, "r²SCAN_form": {"about": "A bond joins unlike atoms within 2.63 Å, so any between like atoms go uncounted. An atom is disturbed if its nearest shells, of twelve or more atoms, lie, as a root mean square, over a tenth of the shortest bond from their places in either grain. A hole's radius is the distance from its middle to the nearest nucleus. Counts are for one boundary.", "excess_volume_A3_per_A2": 1.47, "repeat_in_coincidence_cells": 1, "repeat's_area_A2": 51.5, "the_boundary's_plane_is": "a glide plane", "disturbed_atoms_per_nm2": 62.1, "net_bonds_missing_per_nm2": 23.3, "bonds_cut_in_separation_per_nm2": 23.3, "shortest_distances_A": {"bicrystal": {"Mg–Mg": 2.87, "Mg–O": 1.97, "O–O": 2.88}, "bulk": {"Mg–Mg": 2.97, "Mg–O": 2.1, "O–O": 2.97}}, "roomiest_hole's_radius_A": {"bicrystal": 2.6, "bulk": 1.82}}, "r²SCAN_sites": {"about": "The 12 most disturbed of the boundary's unlike sites, and then the bulk's.", "columns": ["element", "height_over_the_boundary_A", "in_each_repeat", "bonds", "shortest_bond_A", "mean_bond_A", "voronoi_volume_A3", "bader_charge_e"], "rows": [["Mg", 1.69, 2, 5, 1.97, 2.05, 11.2, 1.73], ["O", 1.69, 2, 5, 1.98, 2.04, 11.1, -1.74], ["Mg", 0.27, 2, 5, 1.98, 2.05, 11.8, 1.74], ["O", 0.26, 2, 5, 1.98, 2.05, 12.2, -1.74], ["O", 1.32, 2, 5, 1.99, 2.07, 13.9, -1.74], ["Mg", 1.37, 2, 5, 1.99, 2.07, 13.4, 1.74], ["Mg", 1.98, 2, 5, 2.03, 2.07, 13.0, 1.74], ["O", 1.96, 2, 5, 2.04, 2.08, 13.4, -1.73], ["Mg", 2.44, 2, 5, 1.99, 2.06, 12.0, 1.74], ["O", 2.41, 2, 5, 1.99, 2.06, 12.4, -1.73], ["Mg", 2.8, 2, 5, 1.98, 2.05, 12.2, 1.73], ["O", 2.77, 2, 5, 1.97, 2.05, 12.4, -1.73], ["Mg", "bulk", null, 6, 2.1, 2.1, 9.3, 1.74], ["O", "bulk", null, 6, 2.1, 2.1, 9.3, -1.74]]}, "band_edges_eV": {"about": "The bicrystal's levels are of its sampled k-points alone, which can miss their extremes by tenths of an eV, and a level within about 0.05 eV of an edge can't be told from it. The grains' edges are the perfect crystal's, aligned by the potentials at the atoms in their middles, and where the grains differ, the edge nearer to midgap is taken, and their offset alone narrows the cell's gap. A level beyond its edge, or a gap wider than the crystal's, comes from that sampling or the thin grains, and means only that no level was found in the gap there.", "r²SCAN": {"gap": 3.95, "the_perfect_crystal's_gap": 5.69, "highest_filled_level_over_the_valence_edge": 0.02, "lowest_empty_level_over_the_conduction_edge": -1.7}, "HSE06": {"gap": 4.93, "the_perfect_crystal's_gap": 6.55, "highest_filled_level_over_the_valence_edge": 0.01, "lowest_empty_level_over_the_conduction_edge": -1.59}, "PBEsol": {"gap": 3.36, "the_perfect_crystal's_gap": 4.62, "highest_filled_level_over_the_valence_edge": 0.02, "lowest_empty_level_over_the_conduction_edge": -1.22}}, "r²SCAN_other_forms": [{"repeat_in_coincidence_cells": 1, "boundary_energy_J_m2": 1.913, "excess_volume_A3_per_A2": 0.53}, {"repeat_in_coincidence_cells": 1, "boundary_energy_J_m2": 1.943, "excess_volume_A3_per_A2": 0.75}], "r²SCAN_structure": {"about": "The relaxed bicrystal, in Cartesian Å. One boundary lies at z = 16.07, and the other at about -1.", "cell": [[4.204, 0.0, 0.0], [0.0, 12.256, 0.0], [-2.102, -1.788, 32.139]], "atoms": ["O 3.15 5.48 0.78", "Mg 1.05 5.50 0.83", "O 1.05 0.79 1.15", "Mg 3.15 0.76 1.15", "O 3.15 8.34 1.41", "Mg 1.05 8.30 1.44", "O 1.05 3.80 1.87", "Mg 3.15 3.83 1.90", "O 3.15 11.37 2.23", "Mg 1.05 11.40 2.27", "Mg 3.15 6.63 2.57", "O 1.05 6.62 2.59", "Mg 1.05 2.01 2.81", "O 3.15 2.00 2.83", "Mg 3.15 9.54 3.10", "O 1.05 9.54 3.12", "Mg 1.05 4.85 3.67", "O 3.15 4.86 3.68", "Mg 3.15 0.18 4.00", "O 1.05 0.19 4.01", "O 3.15 7.75 4.32", "Mg 1.05 7.75 4.33", "O 1.05 3.05 4.71", "Mg 3.15 3.05 4.72", "O 3.15 10.63 5.04", "Mg 1.05 10.63 5.05", "Mg 3.15 5.95 5.44", "O 1.05 5.95 5.44", "O 3.15 1.26 5.78", "Mg 1.05 1.27 5.78", "Mg 3.15 8.84 6.11", "O 1.05 8.84 6.11", "Mg 1.05 4.14 6.52", "O 3.15 4.14 6.53", "Mg 3.15 11.71 6.86", "O 1.05 11.71 6.86", "O 3.15 7.03 7.22", "Mg 1.05 7.03 7.22", "O 1.05 2.34 7.60", "Mg 3.15 2.34 7.60", "O 3.15 9.92 7.93", "Mg 1.05 9.92 7.93", "Mg 3.15 5.22 8.31", "O 1.05 5.22 8.31", "O 3.15 0.54 8.67", "Mg 1.05 0.54 8.67", "O 1.05 8.12 9.00", "Mg 3.15 8.12 9.00", "O 3.15 3.42 9.42", "Mg 1.05 3.42 9.42", "Mg 3.15 10.99 9.75", "O 1.05 10.99 9.75", "O 3.15 6.31 10.09", "Mg 1.05 6.31 10.09", "Mg 3.15 1.62 10.48", "O 1.05 1.63 10.49", "Mg 1.05 9.20 10.81", "O 3.15 9.20 10.82", "Mg 3.15 4.51 11.20", "O 1.05 4.50 11.20", "O 3.15 -0.19 11.52", "Mg 1.05 -0.18 11.53", "O 1.05 7.40 11.85", "Mg 3.15 7.41 11.86", "O 3.15 2.71 12.40", "Mg 1.05 2.71 12.43", "O 1.05 10.25 12.70", "Mg 3.15 10.25 12.72", "O 3.15 5.63 12.94", "Mg 1.05 5.63 12.95", "Mg 3.15 0.85 13.26", "O 1.05 0.89 13.30", "Mg 1.05 8.42 13.63", "O 3.15 8.45 13.66", "Mg 3.15 3.96 14.09", "O 1.05 3.91 14.11", "Mg 1.05 -0.76 14.37", "O 3.15 -0.79 14.38", "Mg 3.15 6.76 14.70", "O 1.05 6.78 14.75", "Mg 1.05 5.05 15.80", "O 3.15 5.03 15.81", "O 1.05 11.16 16.33", "Mg -1.05 11.19 16.34", "O -1.05 0.66 17.39", "Mg 1.05 0.64 17.44", "O 1.05 5.35 17.76", "Mg -1.05 5.37 17.76", "O -1.05 10.05 18.03", "Mg 1.05 10.09 18.05", "O 1.05 2.33 18.48", "Mg -1.05 2.30 18.51", "O -1.05 7.02 18.84", "Mg 1.05 6.99 18.87", "Mg -1.05 -0.50 19.19", "O 1.05 -0.49 19.20", "Mg 1.05 4.13 19.42", "O -1.05 4.13 19.44", "Mg -1.05 8.85 19.71", "O 1.05 8.85 19.73", "Mg 1.05 1.29 20.28", "O -1.05 1.28 20.29", "Mg -1.05 5.95 20.60", "O 1.05 5.94 20.61", "O -1.05 10.64 20.94", "Mg 1.05 10.64 20.94", "O 1.05 3.08 21.32", "Mg -1.05 3.08 21.33", "O -1.05 7.76 21.65", "Mg 1.05 7.76 21.66", "Mg -1.05 0.19 22.06", "O 1.05 0.19 22.06", "O -1.05 4.87 22.39", "Mg 1.05 4.87 22.39", "Mg -1.05 9.55 22.72", "O 1.05 9.55 22.72", "Mg 1.05 2.00 23.14", "O -1.05 1.99 23.14", "Mg -1.05 6.68 23.46", "O 1.05 6.68 23.46", "O -1.05 -0.89 23.83", "Mg 1.05 -0.89 23.83", "O 1.05 3.79 24.20", "Mg -1.05 3.79 24.21", "O -1.05 8.47 24.53", "Mg 1.05 8.47 24.53", "O 1.05 0.91 24.95", "Mg -1.05 0.92 24.95", "O -1.05 5.60 25.28", "Mg 1.05 5.60 25.28", "O 1.05 10.28 25.61", "Mg -1.05 10.28 25.61", "Mg 1.05 2.71 26.01", "O -1.05 2.70 26.02", "Mg -1.05 7.39 26.34", "O 1.05 7.39 26.35", "Mg 1.05 -0.18 26.72", "O -1.05 -0.17 26.73", "O 1.05 4.53 27.05", "Mg -1.05 4.51 27.06", "O -1.05 9.19 27.38", "Mg 1.05 9.18 27.38", "O 1.05 1.62 27.93", "Mg -1.05 1.62 27.95", "O -1.05 6.34 28.23", "Mg 1.05 6.34 28.25", "O 1.05 -1.30 28.47", "Mg -1.05 -1.29 28.48", "Mg 1.05 3.48 28.80", "O -1.05 3.44 28.83", "Mg -1.05 8.17 29.16", "O 1.05 8.14 29.19", "Mg 1.05 0.38 29.62", "O -1.05 0.42 29.64", "Mg -1.05 5.10 29.90", "O 1.05 5.12 29.91", "Mg 1.05 9.83 30.23", "O -1.05 9.81 30.27", "Mg -1.05 -0.72 31.33", "O 1.05 -0.70 31.34", "O -1.05 5.44 31.85", "Mg 1.05 5.41 31.86"]}, "notes_on_the_results": {"doubts": ["Few or none of the search's random starts led straight to this form, so a lower one may well exist."]}, "run_times": ["search for the boundary's low forms, on the learned potential NEP89 (in LAMMPS) and the learned potential PET-MAD, 4 runs: 590 to 2,290 s each on 16 vCPUs (AMD EPYC).", "r²SCAN relaxation of the bulk, in our DFT code (2 atoms): 5 s on 16 vCPUs (AMD EPYC).", "r²SCAN relaxation of one form of the boundary, with single points of it and of the perfect crystal, in our DFT code, 4 runs (160 to 168 atoms): 127 to 300 s each on 16 vCPUs (AMD EPYC, Intel Xeon).", "r²SCAN single points of the bicrystal and the perfect crystal, in our DFT code, 3 runs (160 to 168 atoms): 15 to 18 s each on one H100.", "search for the weakest cut, on the learned potential PET-MAD, 2 runs (162 to 324 atoms): 154 to 245 s each on 16 vCPUs (Intel Xeon).", "r²SCAN relaxation and single point of the cleaved cell, in our DFT code, 3 runs (78 to 162 atoms): 14 to 22 s each on one H100.", "search for the weakest cut, by annealing on broken bonds and then on the learned potential PET-MAD, 2 runs (162 to 324 atoms): 473 to 580 s each on 16 vCPUs (AMD EPYC, Intel Xeon).", "HSE06 relaxation of the bulk, in our DFT code (2 atoms): 25 s on 16 vCPUs (AMD EPYC).", "HSE06 single points of the bicrystal and the perfect crystal, in our DFT code (162 atoms): 81 s on one H100.", "HSE06 single point of the cleaved cell, in our DFT code (162 atoms): 77 s on one H100.", "PBEsol relaxation of the bulk, in our DFT code (2 atoms): 5 s on 16 vCPUs (AMD EPYC).", "PBEsol single points of the bicrystal and the perfect crystal, in our DFT code (162 atoms): 16 s on one H100.", "PBEsol single point of the cleaved cell, in our DFT code (162 atoms): 18 s on one H100.", "search for the perfect crystal's weakest flat cut, on the learned potential PET-MAD (78 atoms): 37 s on 8 vCPUs (AMD EPYC)."]}